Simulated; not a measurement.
{"material": "amorphous Sn₇₁Mg₂₂Ga₇ oxide", "nominal_atomic_percent": {"Ga": 2.55, "Mg": 8.01, "O": 63.57, "Sn": 25.87}, "how_its_cells_were_made": "The learned potential PET-MAD-S 1.6 cooled 6 melts of about 99 atoms (starting temperature 3400 to 3700 K) at 75 to 82 K/ps, with its pressure corrected to DFT's, to 45% of their starting temperature, and then to 300 K in a few ps. VASP, in r²SCAN+rVV10 without spin, then relaxed each glass's atoms and volume at 0 K. Springs kept the hot anions from pairing. So fast a quench leaves more disorder than a real glass has, and the composition may really crystallise or unmix.", "cell": "Number 1 of 6. One cell's values scatter about the glass's.", "atoms_in_the_cell": {"Ga": 2, "Mg": 8, "O": 63, "Sn": 26}, "structure": {"method": "A learned potential's quench, last relaxed in r²SCAN+rVV10 by our DFT code.", "cubic_cell_side_angstrom": 10.728, "positions_angstrom": {"Ga": [[5.48, 5.29, 1.9], [10.73, 0.47, 6.25]], "Mg": [[6.06, 8.99, 5.83], [1.3, 2.74, 3.11], [3.92, 4.1, 10.0], [10.39, 5.74, 2.82], [6.73, 3.4, 3.39], [10.48, 7.87, 5.63], [10.73, 8.41, 0.66], [2.54, 9.85, 9.81]], "O": [[7.45, 5.74, 9.86], [7.65, 8.83, 9.6], [2.63, 1.31, 2.76], [3.62, 7.62, 2.19], [4.63, 5.36, 8.54], [9.71, 10.11, 1.05], [1.8, 3.45, 1.21], [6.76, 2.42, 6.83], [7.21, 10.14, 7.37], [10.39, 5.31, 9.14], [0.97, 9.01, 2.57], [1.28, 0.42, 10.57], [1.42, 6.51, 4.0], [9.36, 4.54, 6.37], [6.93, 7.59, 4.76], [8.1, 1.98, 0.37], [8.1, 1.94, 3.7], [8.79, 7.32, 6.93], [6.73, 9.23, 2.26], [4.24, 3.24, 6.87], [5.96, 3.41, 9.74], [3.91, 10.18, 8.33], [0.05, 4.09, 4.04], [1.88, 8.14, 10.47], [3.86, 10.57, 0.41], [6.66, 6.69, 1.91], [3.34, 5.67, 5.87], [2.52, 3.6, 4.49], [0.1, 1.15, 4.53], [9.93, 9.61, 6.47], [5.39, 8.37, 10.65], [9.41, 6.85, 4.19], [2.13, 5.46, 9.77], [7.99, 4.5, 4.29], [9.28, 0.31, 8.93], [6.15, 5.33, 6.36], [3.34, 0.75, 5.84], [9.53, 4.51, 1.16], [6.28, 0.69, 9.51], [5.33, 5.08, 3.66], [0.85, 6.17, 1.28], [1.44, 9.12, 5.31], [9.02, 7.53, 1.36], [10.67, 1.68, 1.93], [0.69, 6.4, 6.69], [5.74, 8.03, 7.62], [10.72, 2.76, 9.75], [10.42, 8.24, 9.21], [1.44, 0.4, 7.45], [5.92, 10.63, 4.76], [9.53, 1.91, 6.71], [4.03, 8.34, 5.63], [8.89, 9.75, 3.69], [4.25, 5.47, 0.64], [8.3, 3.32, 8.75], [1.21, 3.47, 6.97], [6.62, 3.81, 1.49], [4.28, 2.69, 0.83], [2.64, 7.86, 7.92], [3.0, 2.41, 9.32], [5.21, 2.53, 4.22], [5.8, 0.82, 2.14], [3.82, 9.75, 3.36]], "Sn": [[10.03, 1.06, 0.02], [10.14, 3.66, 7.98], [2.7, 2.07, 7.42], [2.83, 9.63, 6.68], [5.97, 3.97, 7.84], [5.77, 9.54, 8.94], [7.99, 4.03, 10.71], [0.52, 4.46, 0.11], [4.36, 4.13, 5.04], [2.7, 6.64, 0.7], [8.01, 7.85, 3.1], [7.97, 6.02, 5.65], [1.0, 6.84, 8.64], [2.46, 8.24, 3.81], [7.27, 0.18, 3.38], [8.92, 9.0, 8.07], [4.78, 9.31, 1.65], [7.35, 7.38, 0.16], [9.27, 3.04, 4.91], [10.6, 10.64, 2.85], [2.65, 1.62, 0.69], [7.76, 1.3, 8.07], [6.01, 1.87, 0.41], [4.29, 6.78, 7.2], [4.18, 0.89, 4.0], [1.41, 5.03, 5.41]]}}, "density": {"method": "The volume that VASP's r²SCAN+rVV10 gave after the learned potential's quench.", "known_error": "It was 4% from the measured density (root mean square) in 45 oxide glasses and dense films.", "g_per_cm3": 5.96}, "thermal_conductivity": {"method": "Calculated by the harmonic theory of Allen and Feldman, in r²SCAN+rVV10 without spin, by our plane-wave PAW DFT code. That relaxed the cell's atoms again at its volume, to 0.003 eV/Å, and found its force constants by perturbation theory, at 500 eV and Γ. They were interpolated to 4×4×4 wavevectors, with the long-ranged forces of the Born charges. A mode's diffusivity sums its couplings to the others by the heat flux, and we gave that sum's delta function a Gaussian's standard deviation of 1.2 meV, which is four spacings of the lower half of the modes. The modes have Bose–Einstein statistics, and the structure is frozen at every temperature. Anharmonicity, the long free paths of sound waves, any electrons' heat and a film's interfaces are left out.", "known_error": "It usually reads low, and it failed its check on films. For about 55 bulk oxide glasses at room temperature, it gave a median 0.8 of the measured value, and 0.65 to 1.1 for eight in ten. About a quarter of those were measured as diffusivities, which we multiplied by our own heat capacities. For 19 oxide and nitride films the median was 0.8 too, but that range was 0.5 to 1.6, and it predicted the changes between one laboratory's films no better than assuming none. In–Zn and In–Ga–Zn oxides read 0.45 to 0.75, and no oxide of Hf or Zr could be checked. Other temperatures are nearly unchecked, and the cold values can be much lower still, as Si₃N₄'s was at 100 K.", "at_300_k_w_per_m_k": 0.822, "along_x_y_and_z_at_300_k_w_per_m_k": [0.773, 0.885, 0.808], "by_temperature_w_per_m_k": {"100 K": 0.43, "150 K": 0.584, "200 K": 0.693, "250 K": 0.769, "300 K": 0.822, "400 K": 0.887, "500 K": 0.923, "600 K": 0.944}}, "dielectric_response": {"method": "Perturbation theory in r²SCAN+rVV10 by our DFT code, on a shifted 2×2×2 mesh, with the ions' part from the harmonic modes at Γ. One soft mode can dominate that part in a cell.", "known_error": "These weren't themselves checked against measurements. In 356 oxide cells both constants were a median 2% above those of a method in VASP, whose static constant erred by about 25% against measured oxides. That one was 1.6 to 1.8 times too high for five of nine films with much La or Zr, and only 0.4 to 0.6 of the four highest measured constants, those of Nb₂O₅, SrTa₂O₆, LaLuO₃ and a bismuth borate.", "electronic_dielectric_constant": 3.98, "static_dielectric_constant": 13.4, "mean_born_charges_e": {"Ga": 3.02, "Mg": 2.18, "O": -2.03, "Sn": 4.01}}, "run_times": ["r²SCAN+rVV10 relaxation, perturbation theory with a field and Allen–Feldman sums in our DFT code (99 atoms): 697 s on 16 vCPUs (AMD EPYC)."]}